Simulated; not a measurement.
{"formula": "Ba2CoRhGa6", "space_group": "R-3m", "property": "surface energy and work function", "of": {"face": "(0 0 0 1)", "terminations": ["Rh, with Ba at 0.78 Å beneath it as cut", "Ba, with 3 Ga at 1.17 Å beneath it as cut"]}, "method": {"name": "r²SCAN on a slab", "program": "dft", "known_error": "In our r²SCAN tests on four faces of Fe and Ni, work functions were 0.25 to 1.0 eV too low, and Fe's mean surface energy matched measurement; other magnets' are untested."}, "notes": ["The slab was started in the crystal's magnetic order, and no other was tried at the face.", "The surface stress is rough: in our test on one face of a metal, it went from 0.8 to 1.9 N/m with the mesh and the thickness.", "The moments are sizes, for each element's outermost atoms, however deep those lie. Each is within a sphere whose radius is about 0.4 of its atom's shortest bond, so a change in that bond at the face changes the value by that alone.", "The cut breaks 16.6 Ba–Ga (3.45 to 3.46 Å), 8.3 Ba–Ba (4.04 Å) and 8.3 Rh–Ga (2.51 to 2.52 Å) bonds per nm², for the two new faces together.", "The slab's two sides differ, so its energy and stress are their means, and any pair of numbers is in the order of the terminations.", "The slab is bare and stoichiometric. A learned potential (PET-OMat) chose its cut and starting positions, from which r²SCAN relaxed it, with its middle held. A reconstruction may have been missed, and no other thickness was tried.", "The remaining notes are on the crystal's structure and ground state.", "r²SCAN puts the magnetic metals Cr, Fe and Co too low in energy beside many of their compounds, so one that has been made can seem unstable, most of all where that element is among its competing phases.", "r²SCAN can give a metal moments that are too large, or that the real one lacks, and can choose the wrong order."], "caution": "Some of these results are doubtful; see the notes after them.", "values": {"mean_surface_energy_J_per_m2": 1.03, "work_function_eV": [2.77, 1.94], "mean_tensile_surface_stress_averaged_over_directions_N_per_m": 0.5, "outer_atoms_move_out_from_slab_middle_A": [{"Rh": -0.41}, {"Ba": 0.03}], "moment_within_spheres_of_topmost_atoms_μB": [{"Co": 0.54}, {"Co": 1.11}], "their_moment_within_spheres_in_the_crystal_μB": [{"Co": 0.83}, {"Co": 0.83}]}, "structure": {"cell": {"a": 6.459, "c": 17.547}, "sites": [["Ba", "6c", 0, 0, 0.2108], ["Co", "3a", 0, 0, 0], ["Rh", "3b", 0, 0, 0.5], ["Ga", "18h", 0.1429, 0.8571, 0.6107]], "relaxed_in": "r²SCAN", "starting_structure": "a calculated one from the Alexandria database", "slab": {"atoms": 40, "thickness_A": 11.7, "surface_cell": {"a": 6.45, "b": 11.2, "gamma": 90.0}}}, "ground_state": {"method": "r²SCAN", "program": "dft", "energy_above_hull_meV_per_atom": 33, "magnetic_order": "antiferromagnetic"}, "notes_on_the_results": {"notes": ["Another cut of this face, which the learned potential puts about as low or lower, wasn't calculated to the end or failed a check."]}, "run_times": {"this_property": ["The learned potential PET-OMat, first guess at the structure, which DFT may not use (20 atoms): 10 s on 4 vCPUs (AMD EPYC).", "The learned potential PET-OMat, screening and relaxations of candidate slabs, 4 runs: from 83 s (at most 96 atoms, 1 face) to 3.7 min (at most 96 atoms, 9 faces) on 16 vCPUs, summing to 9.5 min.", "r²SCAN relaxation in a fixed cell, 4 runs (spin-polarised, cell with vacuum): from 4.2 min (40 atoms, 24 k-points, 7 steps) to 14 min (40 atoms, 24 k-points, 10 steps) on 16 vCPUs, summing to 35 min.", "r²SCAN relaxation in a fixed cell, 3 runs (80 atoms, 12 k-points, spin-polarised, cell with vacuum): from 13 min (10 steps) to 37 min (9 steps) on 32 vCPUs, summing to 75 min.", "r²SCAN single point, 12 runs (spin-polarised): from 58 s (20 atoms, 540 k-points) to 28 min (80 atoms, 20 k-points, cell with vacuum) on 16 vCPUs, summing to 82 min.", "Together these used 74 vCPU-hours.", "These runs were for 6 cuts of its faces together."]}}